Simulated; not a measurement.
{"step": "CH2CN* → CHCN* + H*", "face": "Cu(111)", "about": "Part of a network of reactions for the thermal atomic layer deposition of Cu on itself. The slab was cut from the crystal at rev-vdW-DF2's lattice (a = 3.608 Å), and is 6.2 Å thick, with its lowest 50% of atoms held. In rev-vdW-DF2's tests of this slab with Cl, CO and an adatom, a finer k-mesh than the energies' moved an energy of adsorption by up to 0.02 eV (1.4%), a wider cell (where the site was the same) by 0.03 eV (2.2%), and more held layers by 0.04 eV (3.0%), where the percentages are of those energies' mean size.", "method": "Plane-wave PAW DFT in our DFT code. rev-vdW-DF2 made the structures and vibrations, from starts that learned potentials proposed, and r²SCAN+rVV10, optB88-vdW and RPBE are single points on those structures. optB88-vdW is close kin to rev-vdW-DF2, so their agreement shows little, and RPBE has no dispersion, so it binds large fragments too weakly. A star marks what is adsorbed. Each fragment is alone in its cell on a clean face, where a film that grows is crowded and rough. Energies are electronic, with no zero-point energy unless they say so. The slab is Cu64, with its lowest 32 atoms held, in a cell of 0.90 nm² by 22.5 Å, with a dipole correction. Its k-mesh is 2×2 shifted for structures and 4×4 shifted for energies, which are extrapolated from a Gaussian smearing of 0.2 eV. Each energy had a search for lower electronic states. rev-vdW-DF2's also tested for a magnet, and the other methods have spin only where it found one. Wavenumbers are with the slab held still, so by the reduced mass the stretch of a bond to one of its atoms is too low, by up to about half where that atom is much the lighter. Reactants and products are each at their lowest found, and apart, from runs that aren't among those timed here. Atoms count as bonded within 1.22 times the sum of their covalent radii plus 0.1 Å, and hollows of different stacking aren't told apart.", "search": "The learned potential PET-MAD began 18 scans and 40 guesses with the bonds half made, and refined the lowest, which it also tried at 24 other places. Another learned potential climbed from 32 copies of the lowest tops. DFT tried 2 of the lowest paths, and a lower one may exist. Moves between sites and conformers are taken to be faster than the step. One calculator jumped between all these structures, which is the likely cause of any warning on its trajectory's energy.", "known_errors": ["Against 15 barriers of small molecules on Ru, Rh, Ir and NiAl, derived from measurements (three are those of functionals that match molecular beams, one of them RPBE), the mean absolute error was 0.41 eV (46% of the mean size) in rev-vdW-DF2, 0.50 (55%) in r²SCAN+rVV10, 0.35 (39%) in optB88-vdW and 0.16 (18%) in RPBE. On average rev-vdW-DF2 put the 7 from the gas 0.56 eV (77%) too low, the 5 splittings on the surface 0.29 eV (31%) too low and the 3 recombinations 0.28 eV (22%) too high. In rev-vdW-DF2, 29 differences between them of over 0.2 eV (0.87 on average) were 58% off, and 86% had the right sign. So rev-vdW-DF2 missed our pass mark (0.2 eV and 25%, with differences under 50% off and 85% right in sign). RPBE met it. Trends between faces are barely tested. No measured case had a halogen, a precursor or a large ligand, or was on Mo or a silicide.", "A random 162 steps were searched again on PET-MAD alone, about three times as hard and from another seed. In rev-vdW-DF2 its top was over 0.1 eV lower (about 14% of a typical barrier) in 24, and that much higher in 11. Only 10 of the lower ones were converged saddles that lead to the products, and those were at most 0.5 eV lower.", "As a test of the program alone, VASP made r²SCAN+rVV10 single points on the same structures for 1099 steps of smaller fragments without spin. Its barriers differed from our DFT code's by a mean 0.004 eV (0.6% of their mean size), and by at most 0.03."], "outcome": "The top is a saddle that was converged on DFT's forces, with a negative curvature along its mode. DFT relaxations from its two sides gave the structures before and after it. Those could stop at 0.05 eV/Å, so either may be a shelf and no true minimum.", "top_above_the_reactants_eV": {"rev-vdW-DF2": 1.42, "r²SCAN+rVV10": 1.32, "optB88-vdW": 1.54, "RPBE": 1.65, "range": "0.33 eV, 22% of their mean size (0.22 eV without RPBE)"}, "reaction_energy_eV": {"rev-vdW-DF2": 0.57, "r²SCAN+rVV10": 0.32, "optB88-vdW": 0.7, "RPBE": 0.83, "range": "0.51 eV, 84% of their mean size (0.38 eV without RPBE)", "signs": "agree"}, "rates": {"about": "By transition-state theory, at kT/h over the highest in free energy of the top and the two sides, with no tunnelling, diffusion or count of equivalent paths. Where two fragments meet, a constant is per site, and is to be multiplied by both coverages. The adsorbate's atoms vibrate harmonically on a rigid slab, with imaginary modes and those under 50 cm⁻¹ raised to that, which understates the entropy of what is loosely bound.", "°C": [200, 300, 400], "forward": {"rev-vdW-DF2_zero_point_change_to_the_top_eV": -0.2, "rev-vdW-DF2_prefactor_over_the_top_at_300_°C_per_s": "3.6e+12", "log10_rate_constant_per_s": {"rev-vdW-DF2": [-0.5, 1.8, 3.5], "r²SCAN+rVV10": [0.5, 2.7, 4.2], "optB88-vdW": [-1.9, 0.7, 2.5], "RPBE": [-3.0, -0.2, 1.7], "range": [3.5, 2.9, 2.5], "range_without_RPBE": [2.4, 2.0, 1.7]}}, "backward": {"rev-vdW-DF2_zero_point_change_to_the_top_eV": -0.05, "rev-vdW-DF2_prefactor_over_the_top_at_300_°C_per_s": "2.5e+13", "log10_rate_constant_per_s": {"rev-vdW-DF2": [4.8, 6.4, 7.5], "r²SCAN+rVV10": [3.2, 5.0, 6.3], "optB88-vdW": [4.8, 6.4, 7.5], "RPBE": [5.0, 6.6, 7.6], "range": [1.8, 1.6, 1.3], "range_without_RPBE": [1.6, 1.4, 1.2]}}}, "in_rev-vdW-DF2": {"apart": {"CH2CN*": "C to 1 Cu; N to 1 Cu", "CHCN*": "C to 3 Cu; C to 1 Cu; N to 2 Cu", "H*": "H to 3 Cu"}, "along_the_path": {"before": {"eV_against_the_top_on_the_structures_mesh": -1.41, "parting_C1–H2_Å": 1.09, "bonded": "C to 1 Cu; N to 1 Cu"}, "top": {"eV_against_the_top_on_the_structures_mesh": 0.0, "parting_C1–H2_Å": 1.76, "bonded": "C to 2 Cu; H to 1 Cu; C to 1 Cu; N to 1 Cu"}, "after": {"eV_against_the_top_on_the_structures_mesh": -0.71, "parting_C1–H2_Å": 3.09, "bonded": "C to 3 Cu; H to 3 Cu; C to 1 Cu; N to 2 Cu"}}, "at_the_top": {"bonds_to_the_slab_Å": {"C1–Cu(s)": [2.04, 2.14], "H2–Cu(s)": [1.6], "C4–Cu(s)": [2.32], "N5–Cu(s)": [2.06]}, "own_bonds_Å": {"C1–H3": 1.09, "C1–C4": 1.37, "C4–N5": 1.21}, "bader_charge_e": -0.76, "bader_charges_e": {"C1": -0.23, "H2": -0.07, "H3": 0.1, "C4": 0.62, "N5": -1.19}, "work_function_eV": {"clean": 5.02, "with_it": 4.82}, "d_band_centre_of_the_bonded_atoms_when_clean_eV": -2.44, "largest_move_of_a_slab_atom_Å": 0.17, "wavenumbers_cm-1": "1046i 88 105 200 223 312 397 467 529 658 999 1072 1412 1873 3079", "structure_Å": "C1 0.00 0.00 1.70; H2 -1.49 -0.83 1.27; H3 0.50 -0.50 2.53; C4 -0.53 1.26 1.87; N5 -1.07 2.34 1.80; Cu(s) 0.90 1.04 0.06; Cu(s) -0.48 -1.12 0.06; Cu(s) -0.49 3.38 0.12"}}, "run_times": ["a search for a fragment's poses with the learned potential PET-MAD (69 atoms): 276 s on 16 vCPUs (AMD EPYC).", "a search for a step's saddles with the learned potential PET-MAD (69 atoms): 743 s on 16 vCPUs (Intel Xeon).", "rev-vdW-DF2 search for a saddle and its ends in our DFT code, with the learned potential PET-MAD choosing the steps (69 atoms): 528 s on 16 vCPUs (AMD EPYC).", "rev-vdW-DF2 relaxation of a slab in our DFT code (64 atoms): 33 s on 16 vCPUs (AMD EPYC).", "rev-vdW-DF2 single point on a slab in our DFT code, with a search for lower electronic states, 3 runs (64 to 69 atoms): 61 to 608 s each on 16 vCPUs (AMD EPYC, Intel Xeon).", "r²SCAN+rVV10 single point on a slab in our DFT code, with a search for lower electronic states, 2 runs (64 to 69 atoms): 156 to 310 s each on 16 vCPUs (AMD EPYC, Intel Xeon).", "optB88-vdW single point on a slab in our DFT code, with a search for lower electronic states, 2 runs (64 to 69 atoms): 51 to 150 s each on 16 vCPUs (AMD EPYC, Intel Xeon).", "RPBE single point on a slab in our DFT code, with a search for lower electronic states, 2 runs (64 to 69 atoms): 42 to 116 s each on 16 vCPUs (AMD EPYC, Intel Xeon).", "searches for saddles and their ends with a learned potential, and not DFT (69 atoms): 20 s on one shared H100.", "rev-vdW-DF2 force constants of an adsorbate by finite differences in our DFT code (69 atoms): 1,174 s on 16 vCPUs (Intel Xeon)."]}